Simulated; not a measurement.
{"formula": "MgRhGe", "space_group": "I4/mmm", "property": "electric field gradients and quadrupole couplings", "method": {"name": "r²SCAN", "program": "dft", "known_error": "In our tests on 74 crystals, 83 quadrupole couplings of various elements lay typically 10% from the measured ones, and within 25% four times in five, though small ones can be far off."}, "notes": ["The gradients are for atoms at rest. Vzz is the tensor's principal value of largest size. A coupling is the size of eQVzz/h, for the isotope's tabulated quadrupole moment Q (Stone, IAEA, INDC(NDS)-0833, 2021)."], "caution": "Some of these results are doubtful; see the notes after them.", "structure": {"cell": {"a": 4.077, "c": 12.249}, "sites": [["Mg", "4e", 0, 0, 0.1491], ["Rh", "4c", 0, 0.5, 0], ["Ge", "4e", 0, 0, 0.3765]], "relaxed_in": "r²SCAN", "starting_structure": "a calculated one from the Alexandria database"}, "values": {"sites": {"Mg": {"Vzz_1e21_V_per_m2": -1.2, "asymmetry": 0.0, "Vzz_axis": "along c (towards a neighbouring Ge)", "isotope": "25Mg", "quadrupole_coupling_size_MHz": 5.78, "highest_NQR_line_MHz": 1.73}, "Rh": {"Vzz_1e21_V_per_m2": 1.97, "asymmetry": 0.4}, "Ge": {"Vzz_1e21_V_per_m2": -4.24, "asymmetry": 0.0, "isotope": "73Ge", "quadrupole_coupling_size_MHz": 20.1, "highest_NQR_line_MHz": 3.35}}}, "ground_state": {"method": "r²SCAN", "program": "dft", "energy_above_hull_meV_per_atom": 37, "magnetic_order": "none"}, "notes_on_the_results": {"notes": ["At Rh and Ge, a coarser mesh of k-points may change the gradient by up to a quarter, or by 0.04 × 10²¹ V/m² where it is small.", "The remaining notes are on the crystal's structure and ground state.", "The crystal lies 37 meV per atom above another structure of this formula, one from Alexandria in space group Pnma."]}, "run_times": {"this_property": ["r²SCAN single point with electric field gradients (6 atoms, 4,000 k-points): 13 s on 16 vCPUs (Intel Xeon).", "r²SCAN single point with electric field gradients (6 atoms, 1,944 k-points): 24 s on 4 vCPUs (Intel Xeon).", "Together these used 5.1 vCPU-minutes."]}}